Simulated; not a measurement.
{"formula": "K2NaH3", "space_group": "P-3m1", "property": "effective masses", "method": {"name": "r²SCAN without spin–orbit coupling or phonons, as the bare bands' conductivity masses, averaged over each edge's carriers at 300 K", "program": "The DFT code and BoltzTraP2 26.3.1", "known_error": "We have no test on bands as narrow as its holes', whose masses depend strongly on the functional, and whose real carriers often hop as small polarons, while in our tests the electrons' masses of 12 semiconductors were 8% off HSE06's."}, "notes": ["A carrier's mass is the harmonic mean over directions.", "The distance to the next band is the least at one k-point, among the states within 0.1 eV of the edge.", "The remaining notes are on the crystal's structure and ground state.", "The gap in r²SCAN is typically 20 to 30% too narrow, by our tests."], "structure": {"cell": {"a": 3.788, "c": 9.41}, "sites": [["K", "2d", "1/3", "2/3", 0.3217], ["Na", "1a", 0, 0, 0], ["H", "1b", 0, 0, 0.5], ["H", "2d", "1/3", "2/3", 0.8582]], "relaxed_in": "r²SCAN", "starting_structure": "a calculated one from the Open Quantum Materials Database"}, "values": {"electron_mass_mₑ": 0.54, "electron_masses_by_direction_mₑ": {"in the ab plane": 0.5, "along c": 0.65}, "electron_density_of_states_mass_mₑ": 1.4, "effective_density_of_conduction_states_at_300_K_per_cm3": 4e+19, "conduction_bottom_at": "L", "distance_to_the_next_conduction_band_eV": 1.02, "hole_mass_mₑ": 4.8, "hole_masses_by_direction_mₑ": {"in the ab plane": 5.2, "along c": 4.2}, "hole_density_of_states_mass_mₑ": 13, "effective_density_of_valence_states_at_300_K_per_cm3": 1.2e+21, "valence_top_at": "M", "distance_to_the_next_valence_band_eV": 0.08}, "ground_state": {"method": "r²SCAN", "program": "dft", "energy_above_hull_meV_per_atom": 31, "magnetic_order": "none"}, "run_times": {"this_property": ["r²SCAN single point with band energies, 6 runs (6 atoms, 72 k-points): from 6 s (bands at 1 k-point) to 18 s (bands at 320 k-points) on 4 vCPUs (Intel Xeon), summing to 69 s.", "BoltzTraP2, band interpolation and Boltzmann transport (6 atoms, 4 bands, 562 irreducible k-points): 10 s on 4 vCPUs (Intel Xeon).", "Together these used 5.3 vCPU-minutes."]}}